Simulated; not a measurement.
{"formula": "LaAlSi2", "space_group": "P-3m1", "property": "vacancy", "of": {"defect": "Al vacancy", "charge": 0}, "method": {"name": "r²SCAN supercell, relaxed in a fixed cell", "program": "dft", "known_error": "In 25 pure metals the vacancy's energy was 0.3 eV from the measured one on average and up to 1.1 eV off; no alloy or metallic compound was checked, and of magnetic compounds only two oxides, whose O vacancies were 0.3 and 0.9 eV too high."}, "notes": ["It is in a supercell of 56 atoms that repeats every 11.0 Å.", "Its cell was run without spin, so no moment was looked for.", "In the compound the chemical potential of Al is at most its element's, and wherever it is lower, the vacancy costs less by as much."], "values": {"formation_energy_with_its_atom_put_in_its_element_eV": 1.22, "the_same_with_no_atom_moved_eV": 1.54, "element_as": "fcc Al (space group Fm-3m)", "change_of_net_moment_muB": null}, "structure": {"cell": {"a": 4.173, "c": 11.535}, "sites": [["La", "2c", 0, 0, 0.1833], ["Al", "2d", "1/3", "2/3", 0.4196], ["Si", "2d", "1/3", "2/3", 0.0052], ["Si", "2d", "1/3", "2/3", 0.641]], "relaxed_in": "r²SCAN", "starting_structure": "a measured one from the Crystallography Open Database"}, "ground_state": {"method": "r²SCAN", "program": "dft", "energy_above_hull_meV_per_atom": 0, "magnetic_order": "none"}, "notes_on_the_results": {"notes": ["Relaxing moves the nearest atoms: 4 Si by between 0.05 Å inwards and 0.16 Å outwards.", "A learned potential (PET-OMat) gave DFT its first guess, and found no other low minimum by pushing the atoms around this vacancy."]}, "run_times": {"this_property": ["The learned potential PET-OMat, relaxations of a supercell with a vacancy (55 atoms, 1 defect position): 32 s on 16 vCPUs (AMD EPYC).", "r²SCAN relaxation in a fixed cell, 2 runs (18 k-points, 5 steps): 45 s (55 atoms) and 50 s (56 atoms) on 16 vCPUs (AMD EPYC).", "r²SCAN single point, 3 runs: from 31 s (8 atoms, 980 k-points) to 2.8 min (55 atoms, 140 k-points) on 16 vCPUs, summing to 3.9 min.", "r²SCAN single point (8 atoms, 126 k-points): 15 s on 4 vCPUs (AMD EPYC).", "Together these used 97 vCPU-minutes.", "Its runs, timed or not, include those on the perfect crystal, but not any shared ones behind its element's energy."]}}